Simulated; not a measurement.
{"formula": "Tl3In3SnBr8", "space_group": "R-3m", "property": "relaxed structure and formation energy", "method": {"name": "r²SCAN+rVV10", "program": "our DFT code"}, "notes": ["A learned potential took the relaxation's first steps, and DFT finished it. No distortion of lower symmetry was looked for, except any that an order of spins or orbitals brings, so the crystal may be unstable against one.", "The values with spin–orbit coupling rest on a further run, with no atom moved. All the others leave it out. In our tests on six compounds, our DFT code and VASP differed by 0.01 eV per atom on average in the coupling's effect on the formation energy.", "The hull is built from a list of measured and predicted phases of these elements, in the same method. Most of those were relaxed by a learned potential and then loosely by DFT, which in a few left the potential's cell as it was.", "Without spin–orbit coupling, which lowers free atoms of Tl, Pb, Bi and Po, the cohesive energy is too high.", "A label such as Br1 counts that element's sites, in the structure's order.", "The formation energy is relative to hcp Tl, fcc In, grey Sn and solid Br₂.", "Our list of phases has no other structure of this formula, so none was compared.", "Without spin–orbit coupling, the gap in r²SCAN+rVV10 of a halide of Tl or Pb is typically about 10% too narrow.", "With spin–orbit coupling a gap in r²SCAN+rVV10 is usually too narrow, so it needn't be nearer the real one than the gap without."], "values": {"formation_energy_eV_per_atom": -0.781, "energy_above_hull_meV_per_atom": 83, "cohesive_energy_eV_per_atom": 2.8, "band_gap_eV": 1.81, "gap_is_direct": true, "least_direct_gap_eV": 1.81, "density_g_per_cm3": 5.06, "volume_Å3_per_atom": 37.57, "magnetic_order": "none", "formation_energy_with_spin_orbit_eV_per_atom": -0.741, "band_gap_with_spin_orbit_eV": 1.69, "least_direct_gap_with_spin_orbit_eV": 1.69, "dimensions_of_bonding": 3, "is_polar": false, "nearest_neighbours_Å": {"Sn–Br": 3.01, "In–Br": 3.27, "Tl–Br": 3.29}, "neighbours": {"Tl": "6 Br (2 at 3.29 and 4 at 3.30 Å) [TlBr₆ octahedron, angles 80 to 100°]", "In": "6 Br (2 at 3.27 and 4 at 3.28 Å) [InBr₆ octahedron, angles 81 to 99°]", "Sn": "6 Br at 3.01 Å [SnBr₆ octahedron]", "Br1": "3 In at 3.27 Å and 3 Tl at 3.29 Å", "Br2": "1 Sn at 3.01 Å, 2 In at 3.28 Å and 2 Tl at 3.30 Å"}, "lowest_mixture_of_other_formulas": [{"formula": "TlInBr3", "space_group": "P-3", "share_of_atoms": 0.667, "formation_energy_eV_per_atom": -0.956, "structure_is_by_analogy": true}, {"formula": "InBr", "space_group": "Cmcm", "share_of_atoms": 0.133, "formation_energy_eV_per_atom": -0.741, "structure_is_from": "the Materials Project"}, {"formula": "TlBr", "space_group": "Pm-3m", "share_of_atoms": 0.133, "formation_energy_eV_per_atom": -0.954, "structure_is_from": "the Materials Project"}, {"formula": "Sn", "share_of_atoms": 0.067}], "energy_above_that_mixture_meV_per_atom": 83}, "structure": {"cell": {"a": 9.255, "c": 22.788}, "sites": [["Tl", "9d", 0.5, 0, 0.5], ["In", "9e", 0.5, 0, 0], ["Sn", "3a", 0, 0, 0], ["Br", "6c", 0, 0, 0.2508], ["Br", "18h", 0.1535, 0.8465, 0.076]], "relaxed_in": "r²SCAN+rVV10", "before_relaxation": {"source": "a calculated one from the Alexandria database", "space_group": "R-3m", "cell": {"a": 9.447, "c": 23.258}, "sites": [["Tl", "9d", 0.5, 0, 0.5], ["In", "9e", 0.5, 0, 0], ["Sn", "3a", 0, 0, 0], ["Br", "6c", 0, 0, 0.251], ["Br", "18h", 0.1521, 0.8479, 0.0752]]}}, "notes_on_the_results": {"notes": ["Through its 6 Br, Tl shares edges with 4 Tl, 4 In and 2 Sn, and corners with 6 In. Through its 6 Br, In shares edges with 4 Tl, 4 In and 2 Sn, and corners with 6 Tl. Through its 6 Br, Sn shares edges with 6 Tl and 6 In.", "No moments survive from a start with parallel spins.", "The band gap is direct, at Γ."], "on_the_method": {"known_error": "On compounds with a large volume per atom in our tests, it missed measured formation enthalpies by 0.06 eV per atom and volumes by 1.7% on average. Its competing phases and elements may have used any of our builds. Put on one zero, their energies agreed within 0.13 meV per atom in nine of ten, but about one magnetic run in fifty ended in another state."}}, "run_times": {"relaxation_and_ground_state": ["The learned potential PET-MAD, first guess at the structure, which DFT may not use (15 atoms): 11 s on 4 vCPUs (AMD EPYC).", "Our DFT code, r²SCAN+rVV10 single point, 2 runs (15 atoms, 16 k-points): 9 s and 17 s (spin-polarised) on 4 vCPUs (Intel Xeon).", "Our DFT code, r²SCAN+rVV10 relaxation (15 atoms, 16 k-points, 7 steps): 26 s on 4 vCPUs (Intel Xeon).", "Our DFT code, r²SCAN+rVV10 relaxation (15 atoms, 4×4×4 k-mesh, 3 steps): 11 s on 16 vCPUs (Intel Xeon).", "Our DFT code, r²SCAN+rVV10 single point with band energies (15 atoms, 16 k-points, bands at 30 k-points): 14 s on 16 vCPUs (Intel Xeon).", "Our DFT code, r²SCAN+rVV10 single point with band energies (15 atoms, 16 k-points, bands at 3 k-points): 12 s on 4 vCPUs (Intel Xeon).", "Our DFT code, r²SCAN+rVV10+SOC single point with band energies, 2 runs (15 atoms, 16 k-points): 13 s (bands at 7 k-points) and 21 s (with a search for the band edges over many further k-points) on 16 vCPUs (Intel Xeon).", "Together these used 21 vCPU-minutes."]}}